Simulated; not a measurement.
{"formula": "ReTe2", "space_group": "P-1", "property": "Seebeck coefficient against doping and temperature", "of": {"carriers": "holes"}, "method": {"name": "Boltzmann equation at a constant relaxation time, on HSE06's bands with spin–orbit coupling, as our own script fitted them to its levels and r²SCAN's", "program": "The DFT code and BoltzTraP2 26.3.1", "known_error": "In our tests on 16 doped crystals with gaps under 1 eV in r²SCAN, it missed 66 measured coefficients by 20 μV/K in the median, and nine in ten by under 70."}, "notes": ["BoltzTraP2 interpolated the bands from 528 k-points that symmetry leaves distinct, and misses further points near the edges by about 1 meV.", "Each mass is that of one parabolic band with as many holes and the same conductivity or Seebeck coefficient. Those are of the holes alone, and count the undoped crystal's own among them.", "The values without an axis are for grains of all orientations side by side. In so low a symmetry the axes are the conductivity's principal ones, which are found anew at each doping and temperature.", "While one sign of carrier conducts, the coefficient depends on how the relaxation time changes with energy, and not on its length. The second set of values has scattering in proportion to the density of states, which in doped crystals missed measurements by more, nearly always falling short, and sometimes had the wrong sign.", "The highest power factor is sought among the dopings of 10¹⁷ to 10²¹ per cm³ that give the coefficient the carriers' own sign, and leave the Fermi level within 0.5 eV of the gap.", "Doping only moves the Fermi level in the static crystal's bands, which is crude at 10²¹ per cm³. Phonon drag and polarons are left out, and whether the crystal can be so doped or so heated isn't calculated.", "The remaining notes are on the crystal's structure and ground state.", "Without spin–orbit coupling, a narrow gap in r²SCAN+rVV10 of a compound of Sb, Te, Hg or Tl can be too wide as well as too narrow."], "caution": "Some of these results are doubtful; see the notes after them.", "values": {"net_doping_per_cm3": [1e+18, 1e+19, 1e+20, 1e+21], "seebeck_coefficient_microvolt_per_K": {"300 K": [543, 346, 161, 32], "600 K": [619, 426, 232, 63], "900 K": [309, 444, 271, 89]}, "seebeck_coefficient_with_scattering_by_density_of_states_microvolt_per_K": {"300 K": [487, 292, 119, 17], "600 K": [580, 385, 196, 33], "900 K": [410, 418, 236, 50]}, "seebeck_coefficient_by_axis_microvolt_per_K": {"best conducting": {"300 K": [545, 348, 162, 24], "600 K": [618, 423, 228, 47], "900 K": [372, 444, 261, 70]}, "second": {"300 K": [527, 330, 146, 40], "600 K": [611, 420, 231, 78], "900 K": [296, 452, 284, 107]}, "third": {"300 K": [569, 372, 180, 40], "600 K": [630, 440, 241, 75], "900 K": [213, 431, 278, 102]}}, "conductivity_over_relaxation_time_1e18_per_ohm_m_s": {"300 K": [0.04, 0.4, 3.8, 28], "600 K": [0.035, 0.35, 3.4, 26], "900 K": [0.1, 0.33, 3.0, 24]}, "conductivity_over_relaxation_time_by_axis_1e18_per_ohm_m_s": {"best conducting": {"300 K": [0.062, 0.61, 5.9, 41], "600 K": [0.054, 0.54, 5.2, 37], "900 K": [0.14, 0.48, 4.4, 32]}, "second": {"300 K": [0.038, 0.38, 3.4, 25], "600 K": [0.03, 0.29, 2.8, 24], "900 K": [0.088, 0.28, 2.6, 23]}, "third": {"300 K": [0.021, 0.22, 2.3, 18], "600 K": [0.022, 0.22, 2.2, 18], "900 K": [0.08, 0.22, 2.0, 17]}}, "undoped_seebeck_coefficient_microvolt_per_K": {"600 K": 261, "900 K": 210}, "undoped_seebeck_coefficient_with_scattering_by_density_of_states_microvolt_per_K": {"600 K": 460, "900 K": 360}, "undoped_seebeck_coefficient_by_axis_microvolt_per_K": {"best conducting": {"600 K": 325, "900 K": 249}, "second": {"600 K": 228, "900 K": 202}, "third": {"600 K": 184, "900 K": 154}}, "undoped_conductivity_over_relaxation_time_1e18_per_ohm_m_s": {"600 K": 0.0039, "900 K": 0.091}, "undoped_conductivity_over_relaxation_time_by_axis_1e18_per_ohm_m_s": {"best conducting": {"600 K": 0.0053, "900 K": 0.12}, "second": {"600 K": 0.0036, "900 K": 0.079}, "third": {"600 K": 0.0029, "900 K": 0.073}}, "undoped_carriers_of_each_sign_per_cm3": {"600 K": 7.4e+16, "900 K": 2e+18}, "fermi_level_below_the_valence_band_top_eV": {"300 K": [-0.1, -0.04, 0.04, 0.23], "600 K": [-0.25, -0.13, 0.0, 0.22], "900 K": [-0.36, -0.25, -0.06, 0.2]}, "conductivity_mass_in_electron_masses": {"300 K": [0.7, 0.7, 0.73, 1.0], "600 K": [0.8, 0.8, 0.83, 1.1], "900 K": [0.91, 0.91, 0.94, 1.2]}, "seebeck_mass_in_electron_masses": {"300 K": [1.5, 1.5, 1.5, 1.1], "600 K": [1.4, 1.4, 1.4, 1.1], "900 K": [1.3, 1.3, 1.3, 1.0]}, "highest_power_factor_over_relaxation_time_1e10_W_per_m_K2_s": {"300 K": 10, "600 K": 20, "900 K": 28}, "doping_at_that_power_factor_per_cm3": {"300 K": 1e+20, "600 K": 2e+20, "900 K": 3e+20}, "seebeck_coefficient_at_that_power_factor_microvolt_per_K": {"300 K": 153, "600 K": 167, "900 K": 176}, "gap_of_these_bands_eV": 0.81}, "structure": {"cell": {"a": 7.047, "b": 7.173, "c": 7.476, "alpha": 71.29, "beta": 76.75, "gamma": 60.98}, "sites": [["Re", "2i", 0.0109, 0.2981, 0.0035], ["Re", "2i", 0.4241, 0.3204, 0.0112], ["Te", "2i", 0.1128, 0.359, 0.2929], ["Te", "2i", 0.1659, 0.85, 0.185], ["Te", "2i", 0.3411, 0.6799, 0.7449], ["Te", "2i", 0.3784, 0.1228, 0.7865]], "relaxed_in": "r²SCAN+rVV10", "starting_structure": "a calculated one from the Materials Project"}, "ground_state": {"method": "r²SCAN+rVV10", "program": "dft", "energy_above_hull_meV_per_atom": 60, "magnetic_order": "none"}, "notes_on_the_results": {"notes": ["The bands are r²SCAN's, corrected by a fit to HSE06's own levels at 40 k-points. Near the edges the fit misses a point that is left out of it by about 6 meV, on average.", "The bands have a gap of 0.81 eV, against a gap of 0.50 eV in r²SCAN with spin–orbit coupling. HSE06 was made self-consistent on a thin k-mesh, which can widen a narrow gap by about 0.05 eV.", "Within 0.3 eV of their top, the valence bands have maxima at a point near k = (0.28, 0.17, 0.13) (2 valleys) and at the zone-boundary point k = (0, 0, 0.5) (one valley, 0.29 eV lower). Here k is in the reciprocal axes of the conventional cell. Valleys with a barrier of under 15 meV between them count as one.", "The undoped crystal's own electrons and holes change the coefficient by 10 μV/K or more up to 10¹⁹ per cm³ at 900 K, and the second set's often at heavier doping and lower temperature too. Those values hang on the gap, and on giving electrons and holes the same relaxation time.", "The undoped values hang on the gap, and the coefficient above all on the assumption that electrons and holes have the same relaxation time. At 600 K they hold only for a perfect crystal, since a real one's defects can outnumber so few carriers. At 300 K the gap is too wide for the sums to give them."]}, "run_times": {"this_property": ["r²SCAN single point, 2 runs (12 atoms): 8 s (36 k-points) and 58 s (140 k-points) on 4 vCPUs.", "r²SCAN single point with band energies, 2 runs (12 atoms, 100 k-points): 30 s (bands at 45 k-points) and 36 s (bands at 246 k-points) on 4 vCPUs.", "r²SCAN single point with band energies (12 atoms, 100 k-points, bands at 75 k-points): 10 s on 16 vCPUs (AMD EPYC).", "r²SCAN+SOC single point with band energies, 11 runs (12 atoms, 4×4×4 k-mesh): from 27 s (bands at 16 k-points) to 96 s (bands at 71 k-points) on 16 vCPUs, summing to 9.1 min.", "Gaussian-process model of a hybrid's correction to the bands, 3 runs: 2 to 3 s each on 4 vCPUs (AMD EPYC), summing to 8 s.", "HSE06+SOC single point with band energies, 4 runs (12 atoms, 18 k-points, light settings): from 75 s to 1.8 min (both of those: bands at 6 k-points) on 32 vCPUs, summing to 6.2 min.", "BoltzTraP2, band interpolation and Boltzmann transport (12 atoms, 10 bands, 528 irreducible k-points): 6 s on 4 vCPUs (AMD EPYC).", "BoltzTraP2, band interpolation and search for valleys (12 atoms, 10 bands, 528 irreducible k-points): 4 s on 4 vCPUs (AMD EPYC).", "Together these used 5.9 vCPU-hours."]}}